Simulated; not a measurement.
{"formula": "K2LiAlH6", "space_group": "R-3m", "property": "self-trapping of a carrier as a small polaron", "of": {"carrier": "electron"}, "method": {"name": "r²SCAN supercell at one k-point, searched from several distortions in PBEsol, with the carrier's self-interaction avoided by taking its energy from an orbital of the distorted, neutral cell and its forces from a run with a twentieth of it", "program": "VASP 6.6.1, with our DFT code for the permittivities", "known_error": "In 34 cases in oxides and halides, of which only three were free holes, it agreed with measurement on whether a carrier traps itself."}, "notes": ["A starting distortion around a single atom was calculated for K and Al, and for no other element.", "Only a few of the crystal's bonds and sites were distorted, so a trap elsewhere isn't ruled out.", "The remaining notes are on the crystal's structure and ground state.", "The gap in r²SCAN is typically 20 to 30% too narrow, by our tests."], "structure": {"cell": {"a": 5.564, "c": 27.142}, "sites": [["K", "6c", 0, 0, 0.127], ["K", "6c", 0, 0, 0.2863], ["Li", "6c", 0, 0, 0.4075], ["Al", "3a", 0, 0, 0], ["Al", "3b", 0, 0, 0.5], ["H", "18h", 0.1445, 0.8555, 0.4608], ["H", "18h", 0.1512, 0.8488, 0.0372]], "relaxed_in": "r²SCAN", "starting_structure": "a calculated one from the Materials Project"}, "values": {"trapping_energy_eV": 0.0}, "ground_state": {"method": "r²SCAN", "program": "our DFT code", "energy_above_hull_meV_per_atom": 0, "magnetic_order": "none"}, "notes_on_the_results": {"notes": ["The supercell has 60 atoms, and its images lie 9.6 Å apart. In that cell, at one mean-value k-point, away from Γ, VASP relaxed five starting distortions with PBEsol, in which none bound the electron, and then the likeliest of them with r²SCAN. In r²SCAN, at that k-point, the undistorted cell's lowest empty orbital is 38% on Al, 35% on K, 19% on Li and 9% on H, counting only what lies within spheres about the atoms, which would miss much of it if it is s-like.", "No self-trapped electron was found. From the likeliest starting structure it spread too far to count as localised in both functionals, even when the forces that it exerts on the atoms were artificially increased. So the trapping energy is given as 0. A large polaron, wider than the cell, isn't ruled out."]}, "run_times": {"this_property": ["Our DFT code, r²SCAN single point (20 atoms, 32 k-points): 5 s on 4 vCPUs (AMD EPYC).", "Our DFT code, r²SCAN DFPT Γ-point phonons, permittivity and Born charges with their ground state (20 atoms, 32 k-points, further k-points of its own for the field's response): 18 s on 16 vCPUs (AMD EPYC)."]}}